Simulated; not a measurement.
{"formula": "SrAgBiS3", "space_group": "P2_1/m", "property": "spin–orbit splittings at the band edges", "method": {"name": "r²SCAN with spin–orbit coupling", "program": "dft", "known_error": "In our tests on 11 semiconductors with no atom heavier than tellurium, r²SCAN's split-off energies were typically 5% under the measured ones (in Carrier and Wei, arXiv:cond-mat/0403409), while its gaps are usually too narrow, and its spin splittings have had only one test against measurement (Sakano et al., arXiv:1205.3005)."}, "notes": ["The bands, and so the gap, were made self-consistent with spin–orbit coupling, with no atom moved.", "The crystal has an inversion, which with time reversal keeps every level twofold, so no band's spins are split.", "Coordinates of k are in the reciprocal axes of the conventional cell.", "The remaining notes are on the crystal's structure and ground state.", "r²SCAN+rVV10 puts Cu's and Ag's filled d levels too high, so such a compound's gap is typically 0.6 to 1.1 eV too narrow, and can close.", "With spin–orbit coupling a gap in r²SCAN+rVV10 is usually too narrow, so it needn't be nearer the real one than the gap without."], "structure": {"cell": {"a": 8.283, "b": 4.062, "c": 8.935, "beta": 103.72}, "sites": [["Ag", "2e", 0.0939, 0.25, 0.0869], ["Sr", "2e", 0.193, 0.25, 0.7397], ["Bi", "2e", 0.6734, 0.25, 0.6624], ["S", "2e", 0.0985, 0.25, 0.3774], ["S", "2e", 0.5682, 0.25, 0.3445], ["S", "2e", 0.7528, 0.25, 0.9973]], "relaxed_in": "r²SCAN+rVV10", "starting_structure": "a calculated one from the Alexandria database"}, "values": {"r²SCAN_gap_without_the_coupling_eV": 1.48, "r²SCAN_gap_with_the_coupling_eV": 0.85, "valence_top_at": "zone-boundary point k = (0, 0, 0.5)", "conduction_bottom_at": "zone-boundary point k = (0.5, 0, −0.5)", "valence_spin_splitting_meV": 0, "valence_spin_splitting_coefficient_α_eV_Å": 0, "conduction_spin_splitting_meV": 0, "conduction_spin_splitting_coefficient_α_eV_Å": 0}, "ground_state": {"method": "r²SCAN+rVV10", "program": "dft", "energy_above_hull_meV_per_atom": 41, "magnetic_order": "none"}, "notes_on_the_results": {"notes": ["Without the coupling, neither edge is a threefold level that lies clear of the other bands, so no split-off energy is given."]}, "run_times": {"this_property": ["r²SCAN single point, 2 runs (12 atoms): 10 s (36 k-points) and 22 s (144 k-points) on 4 vCPUs (AMD EPYC).", "r²SCAN single point with band energies (12 atoms, 36 k-points, bands at 94 k-points): 15 s on 16 vCPUs (AMD EPYC).", "r²SCAN single point with band energies, 2 runs (12 atoms, 36 k-points): 12 s (bands at 11 k-points) and 19 s (bands at 43 k-points) on 4 vCPUs (AMD EPYC).", "r²SCAN+SOC single point with band energies (12 atoms, 36 k-points, with a search for the band edges over many further k-points): 12 s on 16 vCPUs (AMD EPYC).", "Together these used 11 vCPU-minutes."]}}